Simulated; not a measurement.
{"formula": "La8Ge5S", "space_group": "I-4", "property": "relaxed structure and formation energy", "method": {"name": "r²SCAN", "program": "dft", "known_error": "On alloys and other crystals with few anions or none in our tests, it missed measured formation enthalpies by 0.05 eV per atom and volumes by 1.5% on average. Its competing phases and elements may have used any of our builds. Put on one zero, their energies agreed within 0.13 meV per atom in nine of ten, but about one magnetic run in fifty ended in another state."}, "notes": ["A learned potential took the relaxation's first steps, and DFT finished it. No distortion of lower symmetry was looked for, except any that an order of spins or orbitals brings, so the crystal may be unstable against one.", "The hull is built from a list of measured and predicted phases of these elements, in the same method. Most of those were relaxed by a learned potential and then loosely by DFT, which in a few left the potential's cell as it was.", "The states at the Fermi level are averaged over about 0.1 eV.", "A label such as La1 counts that element's sites, in the structure's order.", "The formation energy is relative to double hcp La, diamond Ge and orthorhombic S₈.", "Our list of phases has no other structure of this formula, so none was compared."], "caution": "Some of these results are doubtful; see the notes after them.", "values": {"formation_energy_eV_per_atom": -1.123, "energy_above_hull_meV_per_atom": 39, "cohesive_energy_eV_per_atom": 4.97, "band_gap_eV": 0.0, "states_at_fermi_level_per_eV_per_atom": 0.7, "unenhanced_sommerfeld_coefficient_mJ_per_K2_per_mol_of_atoms": 1.65, "density_g_per_cm3": 6.21, "volume_Å3_per_atom": 28.79, "magnetic_order": "ferromagnetic", "kind_of_order_is_decided_in_this_method": false, "net_moment_μB_per_formula_unit": 1.67, "dimensions_of_bonding": 3, "is_polar": false, "nearest_neighbours_Å": {"La–S": 3.02, "La–Ge": 3.04}, "neighbours": {"La1": "5 Ge at 3.04 to 3.40 Å, 1 S at 3.44 Å and 5 La at 3.58 to 4.05 Å", "La2": "1 S at 3.02 Å, 5 Ge at 3.06 to 3.42 Å and 5 La at 3.58 to 4.05 Å", "Ge1": "8 La (4 at 3.05 and 4 at 3.42 Å)", "Ge2": "8 La at 3.04 to 3.40 Å", "S": "8 La (4 at 3.02 and 4 at 3.44 Å)"}, "lowest_mixture_of_other_formulas": [{"formula": "La4Ge3", "space_group": "I-43d", "share_of_atoms": 0.667, "formation_energy_eV_per_atom": -0.974, "structure_is_by_analogy": true}, {"formula": "La3GeS2", "space_group": "Immm", "share_of_atoms": 0.214, "formation_energy_eV_per_atom": -2.004, "structure_is_by_analogy": true}, {"formula": "La7Ge3", "space_group": "P6_3mc", "share_of_atoms": 0.119, "formation_energy_eV_per_atom": -0.696, "structure_is_from": "Alexandria"}], "energy_above_that_mixture_meV_per_atom": 39}, "structure": {"cell": {"a": 9.286, "c": 9.349}, "sites": [["La", "8g", 0.068, 0.3152, 0.9379], ["La", "8g", 0.0692, 0.1873, 0.3072], ["Ge", "2a", 0, 0, 0], ["Ge", "8g", 0.1251, 0.2477, 0.6242], ["S", "2c", 0, 0.5, 0.25]], "relaxed_in": "r²SCAN", "before_relaxation": {"source": "a calculated one from the Alexandria database", "space_group": "I-4", "cell": {"a": 9.269, "c": 9.323}, "sites": [["La", "8g", 0.0686, 0.317, 0.9393], ["La", "8g", 0.0696, 0.188, 0.3056], ["Ge", "2a", 0, 0, 0], ["Ge", "8g", 0.1248, 0.2476, 0.6243], ["S", "2c", 0, 0.5, 0.25]]}}, "notes_on_the_results": {"notes": ["The relaxed crystal is itself among the listed phases, one from Alexandria.", "The magnetic order is undecided, since the lowest states are too close to rank with confidence. DFT often gives a metal weak moments that the real one lacks, so this one's may not be real."]}, "run_times": {"relaxation_and_ground_state": ["The learned potential PET-MAD, first guess at the structure, which DFT may not use (14 atoms): 15 s on 4 vCPUs (AMD EPYC).", "r²SCAN single point, 2 runs (14 atoms): 23 s (108 k-points, light settings) and 28 s (3×3×3 k-mesh, spin-polarised) on 4 vCPUs (AMD EPYC).", "r²SCAN single point, 10 runs (14 atoms): from 14 s to 2.2 min (both of those: 108 k-points, spin-polarised, light settings) on 16 vCPUs (AMD EPYC), summing to 11 min.", "r²SCAN relaxation (14 atoms, 96 k-points, spin-polarised, 5 steps): 43 s on 16 vCPUs (AMD EPYC).", "r²SCAN single point with band energies (14 atoms, 6×6×6 k-mesh, bands at 89 k-points, spin-polarised): 78 s on 16 vCPUs (AMD EPYC).", "Together these used 3.6 vCPU-hours."]}}